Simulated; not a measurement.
{"formula": "Hf2Rh4Pt2B", "space_group": "I4/mmm", "property": "orbital make-up of the electronic states", "method": {"name": "r²SCAN, with Löwdin's projections of the states", "program": "our DFT code", "known_error": "In our tests on 61 crystals, our DFT code and VASP agreed within 0.05 eV on a centre and 1 point on a share nine times in ten, but another choice of orbitals often changes a share by 10 to 60% of itself, and typically moves a centre by 0.1 eV, or by 0.3 for an early metal's d and 0.7 for a metal's p."}, "notes": ["Our DFT code projects the states on free atoms' orbitals, made orthogonal by Löwdin's method, and our own script averages over energy, so counts and shares are approximate.", "A shell's centre is the mean energy of the middle 80% of its filled states, over all its element's atoms, and its marks are the means around their 10% and 90% points. Its count includes its share of the bonds, so a formally empty shell has one too.", "Energies are from the Fermi level, and states are counted down to −12 eV, or −17 for Hf 5d and B 2p. A shell may have gaps between its marks, so its centre is a mean and needn't be a level. Weight in a distant band can pull a mark far out, and the centre too.", "Densities of states are of both spins, and are converged to about 5%, except beside narrow peaks and in dips. Those at the Fermi level are averaged over about 0.1 eV, so beside a steep edge they take in its tail.", "The rest of the states lies in shells that aren't named, such as most elements' outer s, or in no orbital, as between the atoms. Most metals' empty p shells aren't projected on, so their neighbours' counts and shares take in part of that weight.", "These states are calculated without spin–orbit coupling, which would split Hf 5d and Pt 5d."], "structure": {"cell": {"a": 5.725, "c": 7.969}, "sites": [["Hf", "4d", 0, 0.5, 0.25], ["Rh", "8h", 0.2547, 0.2547, 0], ["Pt", "4e", 0, 0, 0.2598], ["B", "2a", 0, 0, 0]], "relaxed_in": "r²SCAN", "starting_structure": "a calculated one from the Alexandria database"}, "values": {"filled_shells": {"Hf 5d": {"electrons_per_atom": 2.8, "centre_eV": -3.36, "lower_mark_eV": -5.9, "upper_mark_eV": -1.3}, "Rh 4d": {"electrons_per_atom": 8.3, "centre_eV": -2.86, "lower_mark_eV": -5.4, "upper_mark_eV": -0.9}, "Pt 5d": {"electrons_per_atom": 8.8, "centre_eV": -4.17, "lower_mark_eV": -6.1, "upper_mark_eV": -1.6}, "B 2p": {"electrons_per_atom": 2.4, "centre_eV": -5.48, "lower_mark_eV": -7.3, "upper_mark_eV": -1.9}}, "states_at_the_fermi_level_per_eV_per_atom": 0.55, "mean_states_per_eV_per_atom_in_ranges_from_the_fermi_level": {"−1.5 to 0 eV": 0.69, "−0.3 to 0 eV": 0.68, "0 to 0.3 eV": 0.31, "0 to 1.5 eV": 0.3}, "shares_at_the_fermi_level_percent": {"Rh 4d": 70, "Pt 5d": 23, "Hf 5d": 2, "B 2p": 1, "the rest": 4}, "states_at_the_fermi_level_per_eV_per_atom_of_its_element": {"Hf 5d": 0.061, "Rh 4d": 0.86, "Pt 5d": 0.55, "B 2p": 0.06}}, "ground_state": {"method": "r²SCAN", "program": "our DFT code", "energy_above_hull_meV_per_atom": 0, "magnetic_order": "none"}, "notes_on_the_results": {"notes": ["Within 1.5 eV of the Fermi level the density of states, per eV and atom and averaged over about 0.1 eV, is highest (1.44) at the lower end of that range. Within 1.5 eV of the Fermi level it is lowest (0.015) at +0.70 eV."]}, "run_times": {"this_property": ["Our DFT code, r²SCAN single point with density of states (9 atoms, 9×9×9 k-mesh, 16×16×16 k-mesh for the density of states): 29 s on 16 vCPUs (AMD EPYC)."]}}